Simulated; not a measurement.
{"formula": "TiCo2Pd", "space_group": "P4/mmm", "property": "electric field gradients and quadrupole couplings", "method": {"name": "r²SCAN", "program": "our DFT code", "known_error": "In our tests on 74 crystals, none a known magnet or with a U, 83 quadrupole couplings lay typically 10% from the measured ones, but small ones can be far off, and in four salts with nearly degenerate d orbitals Fe's Mössbauer splittings were mostly 1.6 to 3 times too large."}, "notes": ["The gradients are for atoms at rest. Vzz is the tensor's principal value of largest size. A coupling is the size of eQVzz/h, for the isotope's tabulated quadrupole moment Q (Stone, IAEA, INDC(NDS)-0833, 2021).", "The gradient at Pd is what is left of large parts that cancel. In our repeats of gradients over 0.3 × 10²¹ V/m² that passed our other checks, our DFT code's and VASP's sizes differed by over a quarter at 3 of 36 sites of Pd and 12 of 55 of Pt.", "The gradients are those of the magnetic state, whose order, uneven filling of the orbitals or slight distortion can give a site a gradient or an asymmetry that the structure's symmetry forbids. Where it makes a site's atoms differ, the largest is given. An NQR line leaves out the hyperfine field of that order, which would split it.", "The remaining notes are on the crystal's structure and ground state.", "r²SCAN puts the magnetic metals Cr, Fe and Co too low in energy beside many of their compounds, so one that has been made can seem unstable, most of all where that element is among its competing phases.", "r²SCAN can give a metal moments that are too large, or that the real one lacks, and can choose the wrong order."], "caution": "Some of these results are doubtful; see the notes after them.", "structure": {"cell": {"a": 3.677, "c": 3.802}, "sites": [["Ti", "1a", 0, 0, 0], ["Co", "2e", 0, 0.5, 0.5], ["Pd", "1c", 0.5, 0.5, 0]], "relaxed_in": "r²SCAN", "starting_structure": "a calculated one from the Alexandria database"}, "values": {"sites": {"Ti": {"Vzz_1e21_V_per_m2": 0.18, "asymmetry": 0.0, "isotope": "49Ti", "quadrupole_coupling_size_MHz": 1.07, "highest_NQR_line_MHz": 0.229}, "Co": {"Vzz_1e21_V_per_m2": 4.5, "asymmetry": 0.09, "Vzz_axis": "at right angles to c", "isotope": "59Co", "quadrupole_coupling_size_MHz": 45.7, "highest_NQR_line_MHz": 9.79}, "Pd": {"Vzz_1e21_V_per_m2": -6.96, "asymmetry": 0.0, "isotope": "105Pd", "quadrupole_coupling_size_MHz": 111, "highest_NQR_line_MHz": 33.3}}}, "ground_state": {"method": "r²SCAN", "program": "our DFT code", "energy_above_hull_meV_per_atom": 60, "magnetic_order": "ferrimagnetic"}, "notes_on_the_results": {"notes": ["Among the atoms of Co, Vzz lies along 2 different directions.", "By Löwdin's projections, Co's d orbitals hold 7.81 electrons, and dxy + dx²−y² − (dxz + dyz)/2 − dz² is +0.11, with z along the axis of Vzz. These counts move charge from anions to cations, so they compare only between sites with like neighbours, and to about 0.03 electron. A positive imbalance makes Vzz more positive, but uneven p orbitals, which aren't counted, often outweigh it.", "At Ti and Pd, a coarser mesh of k-points may change the gradient by up to a quarter, or by 0.04 × 10²¹ V/m² where it is small."]}, "run_times": {"this_property": ["Our DFT code, r²SCAN single point with electric field gradients, 2 runs (4 atoms, spin-polarised): 22 s (7,260 k-points) and 1.9 min (18,900 k-points) on 16 vCPUs.", "Our DFT code, r²SCAN single point (4 atoms, 3,888 k-points, spin-polarised): 2.6 min on 4 vCPUs (Intel Xeon).", "Together these used 47 vCPU-minutes."]}}